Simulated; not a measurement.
{"material": "amorphous Ga₄₁In₃₁Ge₁₅Sn₁₃ oxide", "nominal_atomic_percent": {"Ga": 15.53, "Ge": 5.68, "In": 11.74, "O": 62.12, "Sn": 4.92}, "how_its_cells_were_made": "The learned potential PET-MAD-S 1.6 cooled 6 melts of about 102 atoms (starting temperature 3200 to 3700 K) at 70 to 82 K/ps, with its pressure corrected to DFT's, to 45% of their starting temperature, and then to 300 K in a few ps. VASP, in r²SCAN+rVV10 without spin, then relaxed each glass's atoms and volume at 0 K. Springs kept the hot anions from pairing. So fast a quench leaves more disorder than a real glass has, and the composition may really crystallise or unmix.", "cells": 6, "density": {"method": "The volume that VASP's r²SCAN+rVV10 gave after the learned potential's quench.", "known_error": "It was 4% from the measured density (root mean square) in 45 oxide glasses and dense films.", "g_per_cm3": 5.92}, "thermal_conductivity": {"method": "Calculated by the harmonic theory of Allen and Feldman, in r²SCAN+rVV10 without spin, by our plane-wave PAW DFT code. That relaxed each cell's atoms again at its volume, to 0.003 eV/Å, and found its force constants by perturbation theory, at 500 eV and Γ. They were interpolated to 4×4×4 wavevectors, with the long-ranged forces of the Born charges. A mode's diffusivity sums its couplings to the others by the heat flux, and we gave that sum's delta function a Gaussian's standard deviation of 1 to 1.1 meV, which is four spacings of the lower half of the modes. The modes have Bose–Einstein statistics, and the structure is frozen at every temperature. Anharmonicity, the long free paths of sound waves, any electrons' heat and a film's interfaces are left out.", "known_error": "It usually reads low, and it failed its check on films. For about 55 bulk oxide glasses at room temperature, it gave a median 0.8 of the measured value, and 0.65 to 1.1 for eight in ten. About a quarter of those were measured as diffusivities, which we multiplied by our own heat capacities. For 19 oxide and nitride films the median was 0.8 too, but that range was 0.5 to 1.6, and it predicted the changes between one laboratory's films no better than assuming none. In–Zn and In–Ga–Zn oxides read 0.45 to 0.75, and no oxide of Hf or Zr could be checked. Other temperatures are nearly unchecked, and the cold values can be much lower still, as Si₃N₄'s was at 100 K.", "numerical_tests": "In tests on three to fourteen oxide cells each, other k-points, a higher cutoff or HSE06 moved the value at 300 K by under 2%. Twice the atoms moved Al₂O₃'s by 2%, and SiO₂'s by −1 ± 8%. VASP's force constants, with our own sum, agreed within 3% in two cells.", "cautions": ["Some of these results are doubtful; see the notes after them."], "at_300_k_w_per_m_k": 0.795, "its_standard_error_over_the_cells": 0.03, "by_cell_at_300_k_w_per_m_k": {"1": 0.754, "2": 0.832, "3": 0.804, "4": 0.668, "5": 0.846, "6": 0.865}, "thermal_diffusivity_at_300_k_mm2_per_s": 0.316, "by_temperature_w_per_m_k": {"100 K": 0.441, "150 K": 0.584, "200 K": 0.68, "250 K": 0.748, "300 K": 0.795, "400 K": 0.853, "500 K": 0.885, "600 K": 0.904}, "notes_on_the_results": {"cautions": ["In cell 1, some interpolated modes away from Γ are imaginary, and are left out."]}}, "minimum_thermal_conductivity": {"method": "Cahill and Pohl's formula, for comparison, with the speeds of sound from Voigt's averages of VASP's r²SCAN+rVV10 elastic constants. For those a learned potential proposed how the ions follow a strain.", "known_error": "For about 75 oxides and nitrides, the value at 300 K was a median 1.0 times the measured one, and 0.7 to 1.6 for eight in ten. Such cells' Young's moduli average about a fifth under the measured ones, so the speeds are probably a tenth low.", "longitudinal_and_transverse_speeds_km_per_s": [5.15, 2.61], "at_300_k_w_per_m_k": 0.96, "at_high_temperature_w_per_m_k": 1.1}, "thermodynamics": {"method": "Our harmonic sums over the same r²SCAN+rVV10 modes of our DFT code, at constant volume.", "known_error": "They weren't checked against measurements. They leave out anharmonicity, expansion, the glass transition and the configurational entropy.", "heat_capacity_j_per_g_k": {"100 K": 0.18, "150 K": 0.267, "200 K": 0.335, "250 K": 0.386, "300 K": 0.424, "400 K": 0.473, "500 K": 0.502, "600 K": 0.519}, "vibrational_entropy_at_300_k_j_per_k_and_mole_of_atoms": 20.0, "zero_point_energy_mev_per_atom": 69.0}, "vibrations": {"method": "Our sums over the same harmonic r²SCAN+rVV10 modes and Allen–Feldman diffusivities of our DFT code, with the cells pooled. A participation ratio is 1 where all atoms share a mode's energy equally.", "known_error": "They weren't checked against measurements. In four cells of various glasses, VASP's wavenumbers agreed within about 5 cm⁻¹ (root mean square). So small a cell describes the lowest band poorly, and overstates a localised mode's participation ratio.", "columns": ["per cent of the modes", "their mean diffusivity in mm²/s", "per cent of the conductivity at 300 K", "their mean participation ratio at Γ", "per cent of the infrared intensity at Γ, by the Born charges of every cell"], "by_wavenumber_per_cm": {"0 to 50": [1.7, 0.854, 6.0, 0.19, 0.2], "50 to 100": [7.6, 0.502, 15.8, 0.26, 1.2], "100 to 150": [10.1, 0.437, 18.0, 0.34, 1.9], "150 to 200": [9.5, 0.385, 14.6, 0.4, 3.8], "200 to 250": [9.2, 0.322, 11.4, 0.41, 5.5], "250 to 300": [8.1, 0.267, 7.9, 0.4, 7.1], "300 to 350": [7.0, 0.22, 5.3, 0.36, 7.7], "350 to 400": [5.5, 0.189, 3.4, 0.28, 7.1], "400 to 450": [5.4, 0.201, 3.3, 0.24, 9.9], "450 to 500": [5.6, 0.228, 3.5, 0.23, 12.7], "500 to 550": [5.5, 0.231, 3.2, 0.24, 10.2], "550 to 600": [5.2, 0.215, 2.6, 0.22, 8.8], "600 to 650": [4.6, 0.192, 1.9, 0.19, 6.8], "650 to 700": [4.3, 0.173, 1.4, 0.16, 5.8], "700 to 750": [4.1, 0.14, 1.0, 0.14, 4.8], "750 to 800": [3.8, 0.103, 0.6, 0.09, 3.4], "800 to 850": [2.1, 0.048, 0.1, 0.05, 2.0], "850 to 900": [0.8, 0.035, 0.0, 0.03, 1.0], "900 to 950": [0.1, 0.038, 0.0, 0.03, 0.1]}}, "dielectric_response": {"method": "Perturbation theory in r²SCAN+rVV10 by our DFT code, on a shifted 2×2×2 mesh, with the ions' part from the harmonic modes at Γ. One soft mode can dominate that part in a cell, so these are medians over every cell.", "known_error": "These weren't themselves checked against measurements. In 356 oxide cells both constants were a median 2% above those of a method in VASP, whose static constant erred by about 25% against measured oxides. That one was 1.6 to 1.8 times too high for five of nine films with much La or Zr, and only 0.4 to 0.6 of the four highest measured constants, those of Nb₂O₅, SrTa₂O₆, LaLuO₃ and a bismuth borate.", "electronic_dielectric_constant": 3.95, "static_dielectric_constant": 14.6, "mean_born_charges_e": {"Ga": 3.01, "Ge": 3.56, "In": 3.33, "O": -2.03, "Sn": 4.01}}, "run_times": ["r²SCAN+rVV10 relaxation, perturbation theory with a field and Allen–Feldman sums in our DFT code, 6 runs (98 to 103 atoms): 631 to 761 s each on 16 vCPUs (AMD EPYC)."]}